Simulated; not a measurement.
{"formula": "Cs2NpB2O7", "space_group": "C2/c", "property": "relaxed structure and formation energy", "method": {"name": "r²SCAN+U (U = 1 eV on Np)", "program": "dft", "known_error": "On 18 oxides and halides of Np and Pu in our tests, each left out of the fit of its elements' energies, it missed measured formation enthalpies by 0.04 eV per atom on average, but, partly against estimated enthalpies, it put some halides 0.05 to 0.27 too low."}, "notes": ["A learned potential took the relaxation's first steps, and DFT finished it. No distortion of lower symmetry was looked for, except any that an order of spins or orbitals brings, so the crystal may be unstable against one.", "The values with spin–orbit coupling rest on a further run, with no atom moved and the spins started along c. All the others leave it out.", "The hull is built from a list of measured and predicted phases of these elements, in the same method. Most of those were relaxed by a learned potential and then loosely by DFT, which in a few left the potential's cell as it was.", "The energies of the metals with a U, and of O₂, F₂ and Cl₂, each have a shift that is fitted to measured formation enthalpies.", "A label such as O1 counts that element's sites, in the structure's order.", "The formation energy is relative to bcc Cs, Np's fitted energy, α-rhombohedral B and O₂'s fitted energy.", "Our list of phases has no other structure of this formula, so none was compared.", "The moments on neptunium are the spins alone, without the orbital moment, which opposes the spin and is usually as large or larger. The real moments on neptunium, and their order, may be quite different, or they may vanish.", "Neptunium has no stable isotope, so this crystal is radioactive.", "The formation energy isn't corrected for spin–orbit coupling.", "In our tests on NpO₂ and PuO₂, the gap in r²SCAN+U was 0.9 to 1.4 eV too narrow (against the measured gaps in McCleskey et al., J. Appl. Phys. 113, 013515, 2013).", "With spin–orbit coupling a gap in r²SCAN+U is usually too narrow, so it needn't be nearer the real one than the gap without.", "r²SCAN+U can choose the wrong magnetic order, or give one to a crystal that really has none."], "caution": "Some of these results are doubtful; see the notes after them.", "values": {"formation_energy_eV_per_atom": -2.721, "energy_above_hull_meV_per_atom": 0, "band_gap_eV": 2.45, "gap_is_direct": true, "least_direct_gap_eV": 2.45, "density_g_per_cm3": 5.08, "volume_Å3_per_atom": 17.35, "magnetic_order": "ferromagnetic", "kind_of_order_is_decided_in_this_method": false, "net_moment_μB_per_formula_unit": 1.0, "band_gap_with_spin_orbit_eV": 2.07, "dimensions_of_bonding": 3, "is_polar": false, "nearest_neighbours_Å": {"B–O": 1.35, "Np–O": 1.82, "Cs–O": 3.0}, "neighbours": {"Cs": "9 O (8 at 3.00 to 3.24 and 1 at 3.78 Å) [3 more O at 3.93 to 3.97 Å]", "Np": "6 O (2 at 1.82, 2 at 2.22 and 2 at 2.25 Å, the nearest two 180° apart) [NpO₆ octahedron, uneven bonds]", "B": "3 O (1 at 1.35, 1 at 1.36 and 1 at 1.40 Å)", "O1": "2 B at 1.40 Å (142° apart) and 2 Cs at 3.08 Å", "O2 and O3": "1 B at 1.35 to 1.36 Å, 1 Np at 2.22 to 2.25 Å and 2 Cs at 3.17 to 3.20 Å", "O4": "1 Np at 1.82 Å and 4 Cs (3 at 3.00 to 3.24 and 1 at 3.78 Å)"}, "shortest_distances_of_other_pairs_Å": {"Cs–B": 3.54}, "lowest_mixture_of_other_formulas": [{"formula": "CsB3O5", "space_group": "P2_12_12_1", "share_of_atoms": 0.5, "formation_energy_eV_per_atom": -2.674, "structure_is_from": "the Materials Project"}, {"formula": "Cs2Np2O7", "space_group": "C2/m", "share_of_atoms": 0.306, "formation_energy_eV_per_atom": -2.774, "structure_is_by_analogy": true}, {"formula": "Cs2NpO4", "space_group": "I4/mmm", "share_of_atoms": 0.194, "formation_energy_eV_per_atom": -2.649, "structure_is_from": "the Materials Project"}], "energy_above_that_mixture_meV_per_atom": -22}, "structure": {"cell": {"a": 13.181, "b": 5.322, "c": 13.336, "beta": 117.12}, "sites": [["Cs", "8f", 0.1022, 0.2187, 0.6504], ["Np", "4c", 0.25, 0.25, 0], ["B", "8f", 0.087, 0.2578, 0.3527], ["O", "4e", 0, 0.171, 0.25], ["O", "8f", 0.119, 0.4979, 0.8674], ["O", "8f", 0.1338, 0.0772, 0.4336], ["O", "8f", 0.1893, 0.3057, 0.0961]], "relaxed_in": "r²SCAN+U (U = 1 eV on Np)", "before_relaxation": {"source": "a guess, made by putting other elements into another crystal's structure, and relaxing or resizing it with learned potentials", "space_group": "C2/c", "cell": {"a": 13.521, "b": 5.267, "c": 13.498, "beta": 118.74}, "sites": [["Cs", "8f", 0.1004, 0.2152, 0.6521], ["Np", "4c", 0.25, 0.25, 0], ["B", "8f", 0.0876, 0.2581, 0.353], ["O", "4e", 0, 0.1678, 0.25], ["O", "8f", 0.119, 0.495, 0.8655], ["O", "8f", 0.1346, 0.078, 0.4359], ["O", "8f", 0.1924, 0.3135, 0.0963]]}}, "notes_on_the_results": {"notes": ["The lowest orders that were compared lie within 1 meV per magnetic atom of each other, so in this method the crystal would order only below about 10 K, if at all, unless other pairs of spins couple more strongly.", "Through its 6 O, Np shares corners with 4 B. Through its 3 O, B shares corners with 2 Np and 1 B (B–O–B 142°). That count leaves out Cs.", "The relaxed crystal is itself among the listed phases, one built by analogy with a form of Cs₂UB₂O₇.", "The magnetic order is undecided, since the lowest states are too close to rank with confidence.", "The gap depends on the order: in r²SCAN+U and on the same k-points, another state, with opposed spins and no net moment, has a gap that is 0.06 eV wider.", "Occupations of the f shells' natural orbitals, out of 1 for each spin, with U = 1 eV on Np: Np, majority 1.00, 0.59, 0.27, 0.25, 0.17, 0.12, 0.06 and minority 0.53, 0.22 × 2, 0.14, 0.09, 0.06, 0.00. These 5f orbitals are found without spin–orbit coupling, which would mix them, so the real states are combinations of them.", "The electrons with a U may settle in several states, and this is the lowest that a search found in this cell.", "The band gap is direct, at Γ. Both edges of the gap belong to the majority spin."]}, "run_times": {"relaxation_and_ground_state": ["The learned potential PET-OMat, first guess at the structure, which DFT may not use (24 atoms): 12 s on 4 vCPUs (Intel Xeon).", "r²SCAN+U single point, 18 runs (spin-polarised): from 11 s (24 atoms, 30 k-points, light settings) to 1.9 min (24 atoms, 120 k-points) on 16 vCPUs (Intel Xeon), summing to 13 min.", "r²SCAN+U single point, 4 runs (24 atoms, 25 k-points, light settings): from 31 s to 70 s (spin-polarised) on 4 vCPUs (Intel Xeon), summing to 3.2 min.", "r²SCAN+U search for the lowest filling of the orbitals, 2 runs (24 atoms, 9 k-points, spin-polarised, light settings): 27 to 30 s each on 4 vCPUs (Intel Xeon).", "r²SCAN+U relaxation (24 atoms, 25 k-points, spin-polarised, 11 steps): 2.1 min on 16 vCPUs (Intel Xeon).", "r²SCAN+U single point with band energies, 3 runs (24 atoms, spin-polarised): from 32 s (25 k-points, bands at 15 k-points) to 84 s (120 k-points, bands at 62 k-points) on 16 vCPUs (Intel Xeon), summing to 3.1 min.", "r²SCAN+U+SOC single point with band energies, 2 runs (24 atoms, 25 k-points): 2.4 min (bands at 15 k-points) and 29 min (with a search for the band edges over many further k-points) on 16 vCPUs (Intel Xeon).", "Together these used 13 vCPU-hours."]}}